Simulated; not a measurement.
{"formula": "Ba2CuF6", "space_group": "Cmce", "property": "band gap", "method": {"name": "HSE06, without phonons or spin–orbit coupling", "program": "dft", "known_error": "In our tests on 44 magnetic insulators of 3d metals, HSE06 missed the measured gap, mostly an edge of absorption, by 0.7 eV on average, and was usually too wide."}, "notes": ["Excitations within a partly filled d shell can absorb light far below this gap.", "Coordinates of k are in the reciprocal axes of the conventional cell.", "The remaining notes are on the crystal's structure and ground state.", "r²SCAN can choose the wrong magnetic order, or give one to a crystal that really has none."], "caution": "The crystal's structure or ground state is in some doubt; see the notes after the results.", "structure": {"cell": {"a": 15.785, "b": 5.831, "c": 5.925}, "sites": [["Ba", "8d", 0.35, 0, 0], ["Cu", "4a", 0, 0, 0], ["F", "8d", 0.1188, 0, 0], ["F", "8e", 0.25, 0.248, 0.25], ["F", "8f", 0, 0.2156, 0.6687]], "relaxed_in": "r²SCAN", "starting_structure": "a calculated one from the Alexandria database"}, "values": {"band_gap_eV": 4.75, "gap_type": "direct", "valence_top_at": "zone-boundary point k = (1, 0, 0)", "conduction_bottom_at": "zone-boundary point k = (1, 0, 0)", "least_direct_gap_eV": 4.75, "sizes_of_the_largest_moments_within_atomic_spheres_μB": {"Cu": 0.81}}, "ground_state": {"method": "r²SCAN", "program": "dft", "energy_above_hull_meV_per_atom": 0, "band_gap_eV": 1.65, "magnetic_order": "ferromagnetic", "kind_of_order_is_decided_in_this_method": false}, "notes_on_the_results": {"notes": ["Both edges belong to the minority spin.", "The valence bands are as high at Γ, to within 0.01 eV.", "The remaining notes are on the crystal's structure and ground state.", "The magnetic order is undecided, since the lowest states are too close to rank with confidence."]}, "run_times": {"this_property": ["HSE06 single point with band energies (18 atoms, 36 k-points, bands at 5 k-points, spin-polarised): 41 s on 16 vCPUs (AMD EPYC)."]}}